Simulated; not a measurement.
{"formula": "Cs2AgAuCl6", "space_group": "Fm-3m", "property": "relaxed structure and formation energy", "method": {"name": "r²SCAN+rVV10", "program": "dft"}, "notes": ["A learned potential took the relaxation's first steps, and DFT finished it. No distortion of lower symmetry was looked for, except any that an order of spins or orbitals brings, so the crystal may be unstable against one.", "The values with spin–orbit coupling rest on a further run, with no atom moved. All the others leave it out.", "The hull is built from a list of measured and predicted phases of these elements, in the same method. Most of those were relaxed by a learned potential and then loosely by DFT, which in a few left the potential's cell as it was.", "In our tests the cohesive energies of 22 transition metals missed by 0.4 eV per atom on average, and a compound carries its elements' errors in proportion.", "The states at the Fermi level are averaged over about 0.1 eV.", "The formation energy is relative to bcc Cs, fcc Ag, fcc Au and Cl₂ molecules.", "A real form can lie above another if it is made at high pressure or temperature. DFT can also misrank two forms, as r²SCAN puts rutile above anatase, and hcp Co above bcc."], "caution": "Some of these results are doubtful; see the notes after them.", "values": {"formation_energy_eV_per_atom": -1.35, "energy_above_hull_meV_per_atom": 32, "cohesive_energy_eV_per_atom": 2.99, "band_gap_eV": 0.0, "states_at_fermi_level_per_eV_per_atom": 0.23, "unenhanced_sommerfeld_coefficient_mJ_per_K2_per_mol_of_atoms": 0.54, "density_g_per_cm3": 4.88, "volume_Å3_per_atom": 26.65, "magnetic_order": "none", "formation_energy_with_spin_orbit_eV_per_atom": -1.352, "band_gap_with_spin_orbit_eV": 0.0, "states_at_fermi_level_with_spin_orbit_per_eV_per_atom": 0.24, "dimensions_of_bonding": 3, "is_polar": false, "nearest_neighbours_Å": {"Au–Cl": 2.53, "Ag–Cl": 2.58, "Cs–Cl": 3.61}, "neighbours": {"Cs": "12 Cl at 3.61 Å [CsCl₁₂ cuboctahedron]", "Ag": "6 Cl at 2.58 Å [AgCl₆ octahedron]", "Au": "6 Cl at 2.53 Å [AuCl₆ octahedron]", "Cl": "1 Au at 2.53 Å, 1 Ag at 2.58 Å (Au–Cl–Ag 180°) and 4 Cs at 3.61 Å"}, "lowest_mixture_of_other_formulas": [{"formula": "CsAgCl3", "space_group": "I4/mmm", "share_of_atoms": 0.5, "formation_energy_eV_per_atom": -1.413, "structure_is_from": "the Materials Project"}, {"formula": "CsAuCl3", "space_group": "I4/mmm", "share_of_atoms": 0.5, "formation_energy_eV_per_atom": -1.32, "structure_is_from": "the Materials Project"}], "energy_above_that_mixture_meV_per_atom": 16}, "measured": ["Measured: volume 28.53 Å³/atom (diffraction)."], "structure": {"cell": {"a": 10.216}, "sites": [["Cs", "8c", 0.25, 0.25, 0.25], ["Ag", "4a", 0, 0, 0], ["Au", "4b", 0.5, 0.5, 0.5], ["Cl", "24e", 0.2526, 0, 0]], "relaxed_in": "r²SCAN+rVV10", "before_relaxation": {"source": "a calculated one from the Materials Project", "space_group": "Fm-3m", "cell": {"a": 10.441}, "sites": [["Cs", "8c", 0.25, 0.25, 0.25], ["Ag", "4a", 0, 0, 0], ["Au", "4b", 0.5, 0.5, 0.5], ["Cl", "24e", 0.2533, 0, 0]]}}, "notes_on_the_results": {"notes": ["Through its 6 Cl, Ag shares corners with 6 Au. Through its 6 Cl, Au shares corners with 6 Ag. That count leaves out Cs.", "The crystal lies 32 meV per atom above another structure of this formula, a measured one (COD 1010202) in space group I4/mmm. That structure has a formation energy of −1.382 eV per atom and 28.8 Å³ per atom, and is listed with 10 atoms in its primitive cell. On its own mesh of k-points, that structure's gap is 0.7 eV in r²SCAN+rVV10 (a full calculation, which looks between those k-points, may find it up to 1 eV narrower, or closed).", "The relaxed crystal is itself among the listed phases, one from the Materials Project, and the Materials Project or the COD lists a sample in its space group.", "No lower state came from starting with parallel or opposed spins.", "Its electrons could fill whole bands, but these overlap the next by at least 1.26 eV.", "In our runs, under 1% of the halogen-rich crystals that began from a measured structure were metals without moments. So the real crystal may distort, split its valences or take moments, and have a gap, though HSE06 seldom opened one in such a metal's own structure."], "on_the_method": {"known_error": "On compounds with a large volume per atom in our tests, it missed measured formation enthalpies by 0.06 eV per atom and volumes by 1.7% on average. Its competing phases and elements may have used any of our builds. Put on one zero, their energies agreed within 0.13 meV per atom in nine of ten, but about one magnetic run in fifty ended in another state."}}, "run_times": {"relaxation_and_ground_state": ["r²SCAN+rVV10 single point, 10 runs: from 7 s (10 atoms, 4×4×4 k-mesh, light settings) to 33 s (20 atoms, 32 k-points, spin-polarised, light settings) on 4 vCPUs (AMD EPYC), summing to 2.4 min.", "r²SCAN+rVV10 single point (20 atoms, 32 k-points, spin-polarised, light settings): 12 s on 16 vCPUs (AMD EPYC).", "r²SCAN+rVV10 relaxation (10 atoms, 5×5×5 k-mesh, 5 steps): 15 s on 4 vCPUs (AMD EPYC).", "r²SCAN+rVV10 single point with band energies (10 atoms, 6×6×6 k-mesh, bands at 47 k-points): 7 s on 16 vCPUs (AMD EPYC).", "r²SCAN+rVV10 single point with density of states (10 atoms, 4×4×4 k-mesh, 8×8×8 k-mesh for the density of states): 12 s on 4 vCPUs (AMD EPYC).", "r²SCAN+rVV10+SOC single point with density of states (10 atoms, 4×4×4 k-mesh, 8×8×8 k-mesh for the density of states): 14 s on 16 vCPUs (AMD EPYC).", "Together these used 20 vCPU-minutes."]}}